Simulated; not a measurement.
{"formula": "BaBeF4", "space_group": "Pnma", "property": "phonon spectrum", "method": {"name": "harmonic phonons by finite displacements in r²SCAN", "program": "The DFT code for the forces and phonopy 4.13 for the interpolation, with our own scripts for the force constants and sums", "known_error": "In our tests of r²SCAN on insulators without moments, the highest optical frequency at Γ, without any longitudinal shift, was typically 1.3% from the measured one (91 crystals) and the entropy at 298 K 1.2% (62), with nine in ten within about 6 and 4%, but one soft polar mode was 30% too low."}, "notes": ["The force constants are from frozen waves at 8 distinct wavevectors, on a superlattice that is at least 10 Å across.", "The LO–TO splitting is from Born charges and ε∞ found by perturbation theory with r²SCAN.", "The optical frequencies at Γ are without the shift of the longitudinal modes.", "The sums over the modes are given whether or not the crystal survives to each temperature, and leave out anharmonicity and thermal expansion.", "An instability between the calculated wavevectors could be missed, as could a weak one to a uniform strain.", "The Debye temperature is that of a Debye spectrum with the same mean frequency, and can lie far from the usual one, which rests on the sound waves.", "The dispersion's lines are in the reciprocal axes of the conventional cell, and run from Γ up to the wave that doubles the primitive cell. A point with * is interpolated, which is least sure for the lowest branches, and can make a real mode imaginary. At ζ = 0 the longitudinal modes have their shift for that direction.", "Wavevectors q are in the reciprocal axes of the conventional cell.", "The remaining notes are on the crystal's structure and ground state.", "The gap of a halide in r²SCAN is typically 25 to 35% too narrow, by our tests."], "caution": "Some of these results are doubtful; see the notes after them.", "structure": {"cell": {"a": 8.874, "b": 5.261, "c": 7.042}, "sites": [["Ba", "4c", 0.1874, 0.25, 0.1544], ["Be", "4c", 0.0539, 0.25, 0.6937], ["F", "4c", 0.1738, 0.25, 0.5361], ["F", "4c", 0.389, 0.25, 0.8715], ["F", "8d", 0.08, 0.0121, 0.8211]], "relaxed_in": "r²SCAN", "starting_structure": "a measured one from the Crystallography Open Database"}, "values": {"has_imaginary_modes": null, "highest_frequency_cm-1": 950, "optical_frequencies_at_gamma_cm-1": [21, 35, 41, 42, 65, 67, 78, 89, 98, 100, 101, 103, 116, 117, 118, 126, 134, 137, 139, 139, 145, 147, 147, 158, 158, 158, 161, 161, 178, 180, 194, 194, 210, 256, 263, 263, 281, 283, 286, 290, 294, 363, 366, 375, 386, 388, 391, 392, 393, 406, 406, 407, 428, 567, 572, 572, 574, 778, 778, 795, 796, 802, 805, 821, 848, 854, 870, 873, 941], "highest_longitudinal_frequency_at_gamma_cm-1": 950, "frequencies_at_zone_boundary_cm-1": {"q = (0, 0, 1/2)": [27, 27, 52, 52, 52, 52, 57, 57, 78, 78, 93, 93, 100, 100, 106, 106, 128, 128, 129, 129, 133, 133, 142, 142, 149, 149, 154, 154, 175, 175, 179, 179, 182, 182, 214, 214, 254, 254, 272, 272, 282, 282, 296, 296, 369, 369, 377, 377, 383, 383, 398, 398, 409, 409, 418, 418, 569, 569, 574, 574, 786, 786, 787, 787, 814, 814, 855, 855, 872, 872, 908, 908], "q = (1/2, 0, 0)": [28, 28, 39, 39, 44, 44, 65, 65, 85, 85, 87, 87, 97, 97, 100, 100, 108, 108, 126, 126, 136, 136, 138, 138, 152, 152, 154, 154, 166, 166, 170, 170, 194, 194, 233, 233, 264, 264, 272, 272, 280, 280, 292, 292, 364, 364, 382, 382, 387, 387, 394, 394, 410, 410, 419, 419, 568, 568, 574, 574, 778, 778, 796, 796, 805, 805, 838, 838, 861, 861, 946, 946], "q = (1/2, 0, 1/2)": [33, 33, 44, 44, 65, 65, 67, 67, 76, 76, 92, 92, 94, 94, 100, 100, 122, 122, 134, 134, 137, 137, 139, 139, 150, 150, 155, 155, 170, 170, 178, 178, 185, 185, 216, 216, 262, 262, 267, 267, 272, 272, 297, 297, 369, 369, 379, 379, 383, 383, 395, 395, 410, 410, 423, 423, 569, 569, 574, 574, 786, 786, 787, 787, 828, 828, 832, 832, 864, 864, 924, 924], "q = (0, 1/2, 0)": [46, 46, 51, 51, 62, 62, 75, 75, 84, 84, 97, 97, 104, 104, 109, 109, 121, 121, 136, 136, 145, 145, 145, 145, 157, 157, 162, 162, 180, 180, 188, 188, 194, 194, 203, 203, 249, 249, 264, 264, 281, 281, 314, 314, 366, 366, 377, 377, 388, 388, 391, 391, 407, 407, 409, 409, 565, 565, 565, 565, 798, 798, 807, 807, 817, 817, 848, 848, 859, 859, 894, 894], "q = (1/2, 1/2, 0)": [47, 47, 47, 47, 67, 67, 67, 67, 98, 98, 98, 98, 101, 101, 101, 101, 125, 125, 125, 125, 148, 148, 148, 148, 161, 161, 161, 161, 183, 183, 183, 183, 198, 198, 198, 198, 255, 255, 255, 255, 300, 300, 300, 300, 372, 372, 372, 372, 390, 390, 390, 390, 407, 407, 407, 407, 565, 565, 565, 565, 807, 807, 807, 807, 823, 823, 823, 823, 883, 883, 883, 883], "q = (0, 1/2, 1/2)": [51, 51, 58, 58, 67, 67, 74, 74, 92, 92, 94, 94, 103, 103, 108, 108, 126, 126, 135, 135, 142, 142, 157, 157, 160, 160, 168, 168, 173, 173, 182, 182, 196, 196, 206, 206, 248, 248, 258, 258, 280, 280, 314, 314, 364, 364, 376, 376, 388, 388, 391, 391, 404, 404, 413, 413, 565, 565, 567, 567, 792, 792, 794, 794, 818, 818, 864, 864, 872, 872, 886, 886], "q = (1/2, 1/2, 1/2)": [60, 60, 60, 60, 75, 75, 75, 75, 92, 92, 92, 92, 102, 102, 102, 102, 126, 126, 126, 126, 151, 151, 151, 151, 162, 162, 162, 162, 181, 181, 181, 181, 196, 196, 196, 196, 253, 253, 253, 253, 300, 300, 300, 300, 370, 370, 370, 370, 390, 390, 390, 390, 408, 408, 408, 408, 566, 566, 566, 566, 792, 792, 792, 792, 841, 841, 841, 841, 880, 880, 880, 880]}, "dispersion_cm-1": {"(ζ, 0, 0)": {"ζ = 0": [0, 0, 0, 21, 35, 41, 42, 65, 67, 78, 96, 98, 100, 101, 103, 116, 117, 121, 126, 134, 137, 139, 139, 145, 147, 150, 157, 158, 158, 161, 161, 180, 193, 194, 210, 251, 256, 263, 263, 281, 283, 286, 290, 294, 363, 366, 375, 386, 388, 391, 392, 393, 406, 406, 415, 428, 567, 572, 572, 574, 778, 778, 795, 796, 802, 811, 821, 848, 854, 873, 941, 950], "ζ = 1/4*": [20, 24, 25, 35, 43, 47, 49, 65, 66, 76, 94, 96, 101, 101, 101, 108, 115, 118, 122, 134, 135, 137, 138, 139, 146, 151, 157, 159, 161, 162, 165, 177, 194, 194, 218, 246, 261, 264, 264, 280, 281, 284, 288, 294, 363, 366, 377, 386, 387, 388, 393, 395, 407, 410, 414, 425, 568, 570, 574, 574, 778, 778, 795, 796, 803, 808, 827, 850, 852, 870, 943, 949], "ζ = 1/2": [28, 28, 39, 39, 44, 44, 65, 65, 85, 85, 87, 87, 97, 97, 100, 100, 108, 108, 126, 126, 136, 136, 138, 138, 152, 152, 154, 154, 166, 166, 170, 170, 194, 194, 233, 233, 264, 264, 272, 272, 280, 280, 292, 292, 364, 364, 382, 382, 387, 387, 394, 394, 410, 410, 419, 419, 568, 568, 574, 574, 778, 778, 796, 796, 805, 805, 838, 838, 861, 861, 946, 946]}, "(0, ζ, 0)": {"ζ = 0": [0, 0, 0, 35, 41, 42, 65, 67, 78, 78, 89, 98, 100, 101, 103, 116, 117, 118, 126, 134, 139, 139, 145, 147, 147, 157, 158, 158, 161, 161, 176, 178, 193, 194, 210, 214, 256, 263, 263, 281, 283, 286, 290, 294, 363, 372, 375, 386, 388, 391, 392, 393, 406, 406, 407, 428, 567, 572, 572, 574, 778, 795, 796, 802, 805, 821, 848, 854, 863, 870, 873, 941], "ζ = 1/4*": [25, 36, 38, 55, 60, 61, 64, 67, 83, 83, 94, 95, 96, 105, 111, 113, 115, 128, 129, 131, 139, 150, 152, 153, 154, 157, 159, 166, 167, 168, 168, 178, 192, 193, 199, 213, 251, 257, 261, 277, 283, 285, 301, 304, 369, 372, 379, 381, 381, 387, 391, 394, 403, 407, 408, 420, 565, 569, 569, 570, 793, 793, 801, 806, 812, 823, 841, 851, 861, 866, 877, 924], "ζ = 1/2": [46, 46, 51, 51, 62, 62, 75, 75, 84, 84, 97, 97, 104, 104, 109, 109, 121, 121, 136, 136, 145, 145, 145, 145, 157, 157, 162, 162, 180, 180, 188, 188, 194, 194, 203, 203, 249, 249, 264, 264, 281, 281, 314, 314, 366, 366, 377, 377, 388, 388, 391, 391, 407, 407, 409, 409, 565, 565, 565, 565, 798, 798, 807, 807, 817, 817, 848, 848, 859, 859, 894, 894]}, "(0, 0, ζ)": {"ζ = 0": [0, 0, 0, 21, 35, 41, 42, 65, 67, 78, 89, 98, 100, 101, 103, 116, 117, 118, 133, 134, 137, 139, 139, 145, 147, 147, 157, 158, 161, 161, 178, 180, 193, 194, 208, 239, 258, 263, 263, 281, 283, 286, 290, 294, 363, 366, 380, 386, 388, 391, 392, 393, 406, 406, 407, 428, 567, 572, 572, 574, 778, 778, 795, 796, 805, 821, 848, 854, 870, 873, 885, 943], "ζ = 1/4*": [12, 30, 38, 38, 43, 46, 60, 61, 64, 78, 88, 97, 98, 101, 103, 113, 120, 130, 131, 131, 133, 140, 142, 142, 144, 148, 156, 158, 162, 166, 177, 182, 184, 199, 205, 231, 253, 260, 271, 274, 278, 288, 292, 296, 365, 368, 378, 382, 385, 386, 394, 399, 407, 408, 411, 425, 568, 571, 573, 574, 780, 781, 793, 793, 808, 819, 850, 859, 863, 882, 886, 932], "ζ = 1/2": [27, 27, 52, 52, 52, 52, 57, 57, 78, 78, 93, 93, 100, 100, 106, 106, 128, 128, 129, 129, 133, 133, 142, 142, 149, 149, 154, 154, 175, 175, 179, 179, 182, 182, 214, 214, 254, 254, 272, 272, 282, 282, 296, 296, 369, 369, 377, 377, 383, 383, 398, 398, 409, 409, 418, 418, 569, 569, 574, 574, 786, 786, 787, 787, 814, 814, 855, 855, 872, 872, 908, 908]}}, "density_of_states": {"bin_width_cm-1": 50, "percent_of_modes": [4, 14, 14, 16, 2, 9, 2, 11, 6, 0, 0, 6, 0, 0, 0, 5, 6, 5, 2]}, "mean_frequency_cm-1": 328, "mean_frequency_by_element_cm-1": {"Ba": 98, "Be": 731, "F": 286}, "debye_temperature_of_the_mean_frequency_K": 630, "widest_gap_cm-1": 203, "branch_groups": [{"branches": 44, "range_cm-1": [0, 314], "kinetic_energy_percent": {"F": 70, "Ba": 27}}, {"branches": 12, "range_cm-1": [363, 428], "kinetic_energy_percent": {"F": 93}}, {"branches": 4, "range_cm-1": [564, 575], "kinetic_energy_percent": {"F": 100}}, {"branches": 12, "range_cm-1": [778, 950], "kinetic_energy_percent": {"Be": 82, "F": 18}}], "zero_point_energy_meV_per_atom": 61.1, "vibrational_free_energy_meV_per_atom": {"50 K": 61, "100 K": 58, "200 K": 43, "298 K": 21, "600 K": -84, "1000 K": -279}, "vibrational_entropy_J_per_K_mol_atoms": {"50 K": 3.0, "100 K": 8.6, "200 K": 18.2, "298 K": 25.4, "600 K": 40.5, "1000 K": 52.6}, "isochoric_heat_capacity_J_per_K_mol_atoms": {"50 K": 5.4, "100 K": 10.9, "200 K": 16.6, "298 K": 19.6, "600 K": 23.1, "1000 K": 24.2}, "isochoric_specific_heat_at_298_K_J_per_g_K": 0.528, "mean_on_site_force_constant_N_per_m": {"Ba": 99, "Be": 313, "F": 130}, "rms_displacement_along_one_axis_at_298_K_Å": null, "rms_displacement_along_one_axis_at_0_K_Å": null, "rms_displacement_by_axis_at_298_K_Å": null}, "ground_state": {"method": "r²SCAN", "program": "dft", "energy_above_hull_meV_per_atom": 0, "magnetic_order": "none"}, "notes_on_the_results": {"notes": ["The zone's boundary is listed only where a wave doubles the cell. The softest mode there has 56% of its kinetic energy on Ba and 41% on F, and moves the atoms mostly along b. F moves furthest.", "A mode at Γ or on the zone's boundary is too soft, beside the calculation's noise, to be sure of its frequency or that it's real, so the displacements are unsettled and may be far off, and the sums at 50 to 200 K are less sure than the rest."]}, "run_times": {"this_property": ["r²SCAN single point, 23 runs (24 atoms, 32 k-points): 14 to 27 s each on 4 vCPUs, summing to 8.2 min.", "r²SCAN single point, 71 runs (48 atoms, 16 k-points): 12 to 23 s each on 16 vCPUs (AMD EPYC), summing to 20 min.", "r²SCAN DFPT permittivity and Born charges with their ground state (24 atoms, 36 k-points, further k-points of its own for the field's response): 13 s on 16 vCPUs (AMD EPYC).", "phonopy, phonon spectrum and thermal properties from given force constants (24 atoms): 5 s on 4 vCPUs (AMD EPYC).", "phonopy, phonon density of states from given force constants (24 atoms): 2 s on 4 vCPUs (AMD EPYC).", "phonopy, phonon dispersion from given force constants (24 atoms): 1 s on 4 vCPUs (AMD EPYC).", "Together these used 5.9 vCPU-hours."]}}